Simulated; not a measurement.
{"formula": "K3SbS4", "space_group": "I-43m", "property": "Pockels effect", "method": {"name": "r²SCAN perturbation theory for χ⁽²⁾, the Raman tensors and the Born charges, and r²SCAN+rVV10 finite displacements for the vibrations at Γ, in a clamped cell at 0 K and at low optical frequency", "program": "The DFT code, with our own scripts for combining those by Veithen, Gonze and Ghosez's formula", "known_error": "In our tests on ten bulk crystals with gaps over 1.5 eV in r²SCAN, a main entry was typically 16% from the measured one and 0.6 to 1.3 times it, but three or four times off against films of AlN and GaN, and other entries were rougher."}, "notes": ["r is in Voigt's notation, with x, y and z along a, b and c. Symmetry gives the entries that aren't listed, and all change sign in the inverted crystal.", "Each largest value is over all polarisations of the light and directions of the field. The field's sense, which isn't given, is the one that makes r positive, and its parts' signs follow that.", "A field E changes the refractive index n by −n³rE/2.", "A direction in square brackets is a lattice vector's.", "The values leave out spin–orbit coupling.", "The remaining notes are on the crystal's structure and ground state.", "A real form can lie above another if it is made at high pressure or temperature. DFT can also misrank two forms, as r²SCAN puts rutile above anatase, and hcp Co above bcc.", "The gap in r²SCAN+rVV10 is typically 20 to 30% too narrow, by our tests."], "structure": {"cell": {"a": 7.654}, "sites": [["K", "6b", 0, 0.5, 0.5], ["Sb", "2a", 0, 0, 0], ["S", "8c", 0.1779, 0.1779, 0.1779]], "relaxed_in": "r²SCAN+rVV10", "starting_structure": "a calculated one from the Materials Project"}, "values": {"largest_r_pm_per_V": 3.0, "largest_n3r_pm_per_V": 22.2, "largest_n3r_over_the_permittivity_along_the_field_pm_per_V": 3.03, "of_the_largest_r": {"light_polarised": "along [111]", "field": "along [111]", "electrons_part_pm_per_V": 3.99, "ions_part_pm_per_V": -0.98, "clamped_permittivity_along_the_field": 7.35, "vibrations_that_give_most": [{"frequency_cm-1": 207, "part_pm_per_V": 1.93, "kinetic_energy": "66% on S and 28% on K"}, {"frequency_cm-1": 70, "part_pm_per_V": -1.64, "kinetic_energy": "79% on K and 15% on Sb"}, {"frequency_cm-1": 357, "part_pm_per_V": -1.13, "kinetic_energy": "76% on S and 24% on Sb"}]}, "r_pm_per_V": {"r41": -2.6}, "electrons_parts_pm_per_V": {"r41": -3.45}, "ions_parts_pm_per_V": {"r41": 0.85}, "refractive_index": 1.949}, "ground_state": {"method": "r²SCAN+rVV10", "program": "dft", "energy_above_hull_meV_per_atom": 6, "magnetic_order": "none"}, "notes_on_the_results": {"notes": ["The electrons' response keeps r²SCAN's own gap, which is about 2.7 eV on its k-mesh, though a mesh can miss the band edges. The cell is clamped, as above its acoustic resonances, so the part that a piezoelectric strain adds is left out.", "The product n³r is largest for about the same light and field as r.", "The ratio of n³r to the clamped permittivity along the field is largest for about the same light and field as r.", "The remaining notes are on the crystal's structure and ground state.", "The crystal lies 6 meV per atom above another structure of this formula, a measured one (COD 8103946) in space group Cmc2_1."]}, "run_times": {"this_property": ["r²SCAN DFPT Raman tensors and χ⁽²⁾ with their ground state (8 atoms, 4×4×4 k-mesh, further k-points of its own for the field's response): 18 s on 16 vCPUs (AMD EPYC).", "r²SCAN+rVV10 finite-difference Γ-point phonons with their ground state (8 atoms, 4×4×4 k-mesh): 29 s on 4 vCPUs (AMD EPYC 9R45).", "r²SCAN DFPT permittivity and Born charges with their ground state (8 atoms, 4×4×4 k-mesh, further k-points of its own for the field's response): 12 s on 4 vCPUs (Intel Xeon 6975P-C).", "Together these used 7.5 vCPU-minutes."]}}